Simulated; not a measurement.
{"formula": "(NH4)2PaF7", "space_group": "P2_1/c", "property": "refractive index and optical absorption", "method": {"name": "r²SCAN+rVV10 by independent particles, moved to HSE06's gap, without excitons, local fields, phonons or spin–orbit coupling", "program": "dft", "known_error": "In our tests on 54 crystals with direct gaps over 1.2 eV, it missed the refractive index measured below the gap by 3% on average, while Abbe numbers were about a quarter too high, and absorption near the edge was often only half the measured."}, "notes": ["The onsets share the error of HSE06's gap. In our three tests on gaps that end in an empty f level, HSE06 without spin–orbit coupling lay 0 to 1.1 eV above the measured optical gap.", "Coordinates of k are in the reciprocal axes of the conventional cell.", "The remaining notes are on the crystal's structure and ground state.", "Few compounds of Pa have been made, so a missing competing phase is likelier than usual.", "Where empty 5f levels set the gap, that in r²SCAN+rVV10 can be far narrower than a hybrid functional's, and we haven't tested it against measurement.", "With spin–orbit coupling a gap in r²SCAN+rVV10 is usually too narrow, so it needn't be nearer the real one than the gap without."], "caution": "Some of these results are doubtful; see the notes after them.", "values": {"refractive_index_at_long_wavelengths": 1.56, "electronic_permittivity": 2.42, "refractive_index_at_589_nm": 1.57, "refractive_index_at_589_nm_by_polarisation": {"along a": 1.55, "along c": 1.58, "along b": 1.58}, "birefringence_at_long_wavelengths": 0.029, "birefringence_at_589_nm": 0.032, "abbe_number": 57, "onset_of_direct_absorption_at_1_per_μm_eV": 6.4, "onset_above_band_gap_eV": 0.09, "onset_of_direct_absorption_at_10_per_μm_eV": 6.64, "direct_absorption_at_589_nm_per_μm": 0, "efficiency_of_an_ideal_solar_cell_0.5_μm_thick_by_direct_absorption_percent": 0.0}, "structure": {"cell": {"a": 8.069, "b": 6.838, "c": 11.717, "beta": 90.36}, "sites": [["N", "4e", 0.0567, 0.0356, 0.3283], ["N", "4e", 0.4355, 0.5162, 0.1698], ["H", "4e", 0.0287, 0.5578, 0.1085], ["H", "4e", -0.0012, 0.0504, 0.2508], ["H", "4e", 0.1082, 0.6015, 0.8342], ["H", "4e", 0.1489, 0.1384, 0.336], ["H", "4e", 0.3491, 0.5937, 0.2157], ["H", "4e", 0.3756, 0.0918, 0.6252], ["H", "4e", 0.5203, 0.0422, 0.7262], ["H", "4e", 0.4951, 0.6105, 0.1164], ["Pa", "4e", 0.2473, 0.5246, 0.4951], ["F", "4e", 0.0001, 0.5781, 0.5943], ["F", "4e", 0.1856, 0.2461, 0.0783], ["F", "4e", 0.2016, 0.6652, 0.019], ["F", "4e", 0.2065, 0.6638, 0.3246], ["F", "4e", 0.3156, 0.1923, 0.8657], ["F", "4e", 0.3284, 0.5786, 0.6673], ["F", "4e", 0.4911, 0.6647, 0.4551]], "relaxed_in": "r²SCAN+rVV10", "starting_structure": "a measured one from the Crystallography Open Database"}, "ground_state": {"method": "r²SCAN+rVV10", "program": "dft", "energy_above_hull_meV_per_atom": 0, "magnetic_order": "none"}, "notes_on_the_results": {"notes": ["Every transition is moved up by 1.67 eV, which makes the least direct gap 6.35 eV, as in HSE06. The band gap in HSE06 is 6.31 eV, and without phonons nothing is absorbed between the two.", "The transition across r²SCAN+rVV10's least direct gap, at a point near k = (0.33, 0, −0.11), is forbidden or nearly so: its Kane energy 2|p|²/m is under 0.01 eV. No transition at that point up to 3.0 eV higher has a mean Kane energy of 1 eV.", "The polarisations' onsets lie close together: their spread, from where one reaches 1 per μm to where all do, is 0.04 eV.", "Up to 13 eV, the mean ε₂, smoothed by 0.1 eV, has peaks of 2.7 at 7.1 eV and 0.80 at 9.5 eV.", "Local fields would lower the index and the absorption most for light polarised perpendicular to its chains. If p, d or f levels of Pa form a band edge, spin–orbit coupling mixes them, which can brighten a weak or forbidden transition, though not one that parity forbids. r²SCAN+rVV10 misplaces the f levels of Pa, so the transitions from or to them are unreliable.", "Spin–orbit coupling, which is left out, narrows the least direct gap by 0.37 eV, and may move the onsets by as much.", "The remaining notes are on the crystal's structure and ground state.", "The ground state's band edges weren't searched for again with spin–orbit coupling, so its gap with that may be too wide."]}, "run_times": {"this_property": ["HSE06 single point with band energies (72 atoms, 8 k-points, bands at 5 k-points): 5.3 min on 16 vCPUs (AMD EPYC).", "r²SCAN+rVV10 single point with independent-particle optics (72 atoms, 24 k-points, 372 bands, k·p interpolation between the k-points): 66 s on 16 vCPUs (AMD EPYC).", "r²SCAN+rVV10 single point with independent-particle optics (72 atoms, 24 k-points, 1 k-point for the optics, 161 empty bands): 44 s on 16 vCPUs (AMD EPYC).", "Together these used 1.9 vCPU-hours."]}}